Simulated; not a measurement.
{"formula": "GaSiO3", "space_group": "P-31m", "property": "band gap", "method": {"name": "HSE06, without phonons or spin–orbit coupling, but for the values that name the coupling", "program": "dft"}, "values": {"band_gap_eV": 5.44, "gap_type": "direct", "valence_top_at": "A", "conduction_bottom_at": "A", "least_direct_gap_eV": 5.44, "band_gap_with_spin_orbit_eV": 5.44}, "structure": {"cell": {"a": 4.656, "c": 6.083}, "sites": [["Ga", "2e", 0, 0, 0.3036], ["Si", "2c", "1/3", "2/3", 0], ["O", "6k", 0.3648, 0, 0.16]], "relaxed_in": "r²SCAN", "starting_structure": "a calculated one from the Alexandria database"}, "ground_state": {"method": "r²SCAN", "program": "dft", "energy_above_hull_meV_per_atom": 59, "band_gap_eV": 4.58, "magnetic_order": "none"}, "notes_on_the_results": {"notes": ["Spin–orbit coupling doesn't change the gap in r²SCAN on this structure, and so is taken not to change HSE06's."], "on_the_method": {"known_error": "In our tests on crystals other than halides to which it gave 4 to 6 eV, HSE06 missed 14 measured band gaps by 0.4 eV on average, nearly always too narrow, and 28 edges of absorption by as much, either way."}}, "run_times": {"this_property": ["HSE06 single point with band energies (10 atoms, 48 k-points, bands at 2 k-points): 14 s on 16 vCPUs (Intel Xeon).", "r²SCAN+SOC single point with band energies (10 atoms, 81 k-points, with a search for the band edges over many further k-points): 7 s on 16 vCPUs (AMD EPYC).", "Together these used 5.6 vCPU-minutes.", "Of these, the runs added for a study of the band edges with spin–orbit coupling (methods run: r²SCAN+SOC) used 1.9 vCPU-minutes.", "A calculation may also rest on runs that weren't added for it."]}}